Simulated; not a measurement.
{"formula": "BaTbPuO6", "space_group": "P-31c", "property": "relaxed structure and formation energy", "method": {"name": "r²SCAN", "program": "our DFT code", "known_error": "On compounds of Pa to Cm in our tests, with or without rVV10, it missed over 50 measured formation enthalpies by 0.07 to 0.08 eV per atom and 147 volumes by 2.2% on average."}, "notes": ["A learned potential took the relaxation's first steps, and DFT finished it. No distortion of lower symmetry was looked for, except any that an order of spins or orbitals brings, so the crystal may be unstable against one.", "The values with spin–orbit coupling rest on a further run, with no atom moved and the spins started along c. All the others leave it out.", "The hull is built from a list of measured and predicted phases of these elements, in the same method. Most of those were relaxed by a learned potential and then loosely by DFT, which in a few left the potential's cell as it was.", "The density takes Pu's mass number as 244.", "Our list of phases has no other structure of this formula, so none was compared.", "Tb is calculated as trivalent, with its 4f electrons held in the core, so their moment and levels are left out. Its PAW file is pslibrary's, regenerated with an added f projector that was set by agreement with VASP.", "A partly filled 5f shell has several states in r²SCAN, and a calculation can end in one that is up to 0.1 eV per atom above the lowest, with another gap and another ranking of the magnetic orders.", "The moments on plutonium are the spins alone, without the orbital moment, which opposes the spin and is usually as large or larger. The real moments on plutonium, and their order, may be quite different, or they may vanish.", "Plutonium has no stable isotope, so this crystal is radioactive.", "The formation energy isn't corrected for spin–orbit coupling.", "With spin–orbit coupling a gap in r²SCAN is usually too narrow, so it needn't be nearer the real one than the gap without.", "Its values with spin–orbit coupling are our DFT code's without it, plus the changes that VASP finds in r²SCAN, since our DFT code can't add it with our PAW files that hold 4f electrons in the core.", "r²SCAN can choose the wrong magnetic order, or give one to a crystal that really has none."], "caution": "Some of these results are doubtful; see the notes after them.", "values": {"formation_energy_eV_per_atom": -3.03, "energy_above_hull_meV_per_atom": 65, "band_gap_eV": 2.06, "gap_is_direct": false, "least_direct_gap_eV": 2.1, "density_g_per_cm3": 6.64, "volume_Å3_per_atom": 17.69, "magnetic_order_without_4f_moments": "ferromagnetic", "kind_of_order_is_decided_in_this_method": false, "net_moment_without_4f_moments_μB_per_formula_unit": 1.0, "band_gap_with_spin_orbit_eV": 1.6, "dimensions_of_bonding": 3, "is_polar": false, "nearest_neighbours_Å": {"Pu–O": 2.0, "Tb–O": 2.28, "Ba–O": 2.72}, "neighbours": {"Ba": "6 O at 2.72 Å [BaO₆ octahedron]", "Tb": "6 O at 2.28 Å [TbO₆ octahedron, angles 71 to 99°]", "Pu": "6 O at 2.00 Å [PuO₆ octahedron, angles 82 to 93°]", "O": "1 Pu at 2.00 Å, 1 Tb at 2.28 Å and 1 Ba at 2.72 Å"}, "shortest_distances_of_other_pairs_Å": {"Tb–Pu": 3.36}, "lowest_mixture_of_other_formulas": [{"formula": "BaPuO4", "space_group": "Pbcm", "share_of_atoms": 0.556, "formation_energy_eV_per_atom": -3.025, "structure_is_by_analogy": true}, {"formula": "Tb6PuO12", "space_group": "R-3", "share_of_atoms": 0.352, "formation_energy_eV_per_atom": -3.689, "structure_is_from": "Alexandria"}, {"formula": "BaO2", "space_group": "I4/mmm", "share_of_atoms": 0.056, "formation_energy_eV_per_atom": -2.087, "structure_is_from": "the Materials Project"}, {"formula": "O2", "space_group": "C2/m", "share_of_atoms": 0.037, "formation_energy_eV_per_atom": -0.028, "structure_is_from": "the Materials Project"}], "energy_above_that_mixture_meV_per_atom": 65}, "structure": {"cell": {"a": 5.823, "c": 10.841}, "sites": [["Ba", "2b", 0, 0, 0], ["Tb", "2c", "1/3", "2/3", 0.25], ["Pu", "2d", "2/3", "1/3", 0.25], ["O", "12i", 0.0347, 0.3917, 0.6488]], "relaxed_in": "r²SCAN", "before_relaxation": {"source": "a calculated one from the Alexandria database", "space_group": "P-31c", "cell": {"a": 5.863, "c": 11.037}, "sites": [["Ba", "2b", 0, 0, 0], ["Tb", "2c", "1/3", "2/3", 0.25], ["Pu", "2d", "2/3", "1/3", 0.25], ["O", "12i", 0.0338, 0.3914, 0.6496]]}}, "notes_on_the_results": {"notes": ["Through its 6 O, Ba shares corners with 6 Tb and 6 Pu. Through its 6 O, Tb shares edges with 3 Pu, and corners with 6 Ba. Through its 6 O, Pu shares edges with 3 Tb, and corners with 6 Ba.", "The formation energy is relative to bcc Ba, hcp Tb (taken without spin, though weak 5d moments would lower that metal by about 20 meV per atom in r²SCAN with 4f frozen), distorted δ-Pu (not its usual form, antiferromagnetic in r²SCAN, unlike the real metal) and O₂ molecules.", "Holding 4f in the core leaves false steps in formation energy from one lanthanide to the next. In our tests against measurement, and relative to La₂O₃, the sesquioxides in plain r²SCAN are bound too weakly by 0.4 eV for each Pr, 0.25 for Nd and 0.1 for Sm, and too strongly by up to 0.1 for Tb to Er and 0.2 for Tm. Gd's and Lu's, with 4f in the valence, are 0.15 and 0.2 too weak on that scale. The steps are smaller in alloys. The energy above the hull mostly cancels these steps. A frozen 4f shell overstates the lanthanides' contraction. In our r²SCAN tests against measured cells, insulators' volumes were typically 2% too large with Pr or Nd and 1 to 2% too small with Dy to Tm, against 0.5% too large with Y, La or Lu. Tb's filled 4f level can really lie above the anions' bands, and narrow the gap greatly. Tb₂O₃'s measured optical gap is 3.8 eV (quoted by Gillen et al., arXiv:1208.0503), while in our test HSE06 gave 5.1 with Tb's 4f shell frozen. Tb is really tetravalent in oxides such as Na₂TbO₃, but is held trivalent here. By this crystal's formula, its anions need more than three electrons from each Tb, so it may really hold Tb⁴⁺, with another gap, a smaller volume and a lower energy.", "The magnetic order is undecided, since the lowest states are too close to rank with confidence.", "The gap depends on the order: in r²SCAN and on the same k-points, another state, with opposed spins and no net moment, has a gap that is 0.08 eV wider.", "The band gap is indirect, from Γ to M. Both edges of the gap belong to the majority spin. The least direct gap within one spin lies at Γ. r²SCAN puts the filled 5f levels of plutonium too high and the empty ones too low, so the real gap may be much wider than r²SCAN's, as it was by 1.5 to 2 eV in our tests of three dioxides.", "In VASP's r²SCAN, the gap with spin–orbit coupling is 1.59 eV, against 2.06 eV without it. Its band edges weren't searched for again with spin–orbit coupling, so its gap with that may be too wide."]}, "run_times": {"relaxation_and_ground_state": ["The learned potential PET-OMat, first guess at the structure, which DFT may not use (18 atoms): 7 s on 4 vCPUs (Intel Xeon).", "Our DFT code, r²SCAN single point, 4 runs (18 atoms): from 5 s (32 k-points, light settings) to 16 s (48 k-points, spin-polarised) on 4 vCPUs (AMD EPYC), summing to 51 s.", "Our DFT code, r²SCAN single point, 12 runs (spin-polarised): from 16 s (36 atoms, 16 k-points, light settings) to 49 s (18 atoms, 150 k-points) on 16 vCPUs, summing to 6.2 min.", "Our DFT code, r²SCAN relaxation (18 atoms, 48 k-points, spin-polarised, 6 steps): 24 s on 16 vCPUs (AMD EPYC).", "Our DFT code, r²SCAN single point with band energies, 3 runs (18 atoms, 150 k-points, spin-polarised): from 17 s (bands at 41 k-points) to 42 s (bands at 12 k-points) on 16 vCPUs, summing to 89 s."]}}